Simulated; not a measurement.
{"formula": "AgAlSiTe4", "space_group": "I-4", "property": "relaxed structure and formation energy", "method": {"name": "r²SCAN+rVV10", "program": "dft", "known_error": "On compounds with a large volume per atom in our tests, it missed measured formation enthalpies by 0.06 eV per atom and volumes by 1.7% on average. Its competing phases and elements may have used any of our builds. Put on one zero, their energies agreed within 0.13 meV per atom in nine of ten, but about one magnetic run in fifty ended in another state."}, "notes": ["A learned potential took the relaxation's first steps, and DFT finished it. No distortion of lower symmetry was looked for, except any that an order of spins or orbitals brings, so the crystal may be unstable against one.", "The values with spin–orbit coupling rest on a further run, with no atom moved. All the others leave it out.", "The hull is built from a list of measured and predicted phases of these elements, in the same method. Most of those were relaxed by a learned potential and then loosely by DFT, which in a few left the potential's cell as it was.", "In our tests the cohesive energies of 22 transition metals missed by 0.4 eV per atom on average, and a compound carries its elements' errors in proportion.", "The formation energy is relative to fcc Ag, fcc Al, diamond Si and trigonal Te.", "Our list of phases has no other structure of this formula, so none was compared.", "r²SCAN+rVV10 puts Cu's and Ag's filled d levels too high, so such a compound's gap is typically 0.6 to 1.1 eV too narrow, and can close.", "With spin–orbit coupling a gap in r²SCAN+rVV10 is usually too narrow, so it needn't be nearer the real one than the gap without."], "values": {"formation_energy_eV_per_atom": -0.27, "energy_above_hull_meV_per_atom": 0, "cohesive_energy_eV_per_atom": 3.38, "band_gap_eV": 1.37, "gap_is_direct": false, "least_direct_gap_eV": 1.93, "density_g_per_cm3": 5.26, "volume_Å3_per_atom": 30.35, "magnetic_order": "none", "formation_energy_with_spin_orbit_eV_per_atom": -0.261, "band_gap_with_spin_orbit_eV": 1.14, "least_direct_gap_with_spin_orbit_eV": 1.81, "dimensions_of_bonding": 3, "is_polar": false, "nearest_neighbours_Å": {"Si–Te": 2.53, "Al–Te": 2.64, "Ag–Te": 2.78}, "neighbours": {"Ag": "4 Te at 2.78 Å [AgTe₄ tetrahedron]", "Al": "4 Te at 2.64 Å [AlTe₄ tetrahedron, angles 104 to 121°]", "Si": "4 Te at 2.53 Å [SiTe₄ tetrahedron, angles 105 to 112°]", "Te": "1 Si at 2.53 Å, 1 Al at 2.64 Å and 1 Ag at 2.78 Å"}, "lowest_mixture_of_other_formulas": [{"formula": "AgAlTe2", "space_group": "I-42d", "share_of_atoms": 0.571, "formation_energy_eV_per_atom": -0.398, "structure_is_from": "the Materials Project"}, {"formula": "SiTe2", "space_group": "P2_1/c", "share_of_atoms": 0.429, "formation_energy_eV_per_atom": -0.082, "structure_is_by_analogy": true}], "energy_above_that_mixture_meV_per_atom": -7}, "structure": {"cell": {"a": 6.102, "c": 11.409}, "sites": [["Ag", "2a", 0, 0, 0], ["Al", "2c", 0, 0.5, 0.25], ["Si", "2b", 0, 0, 0.5], ["Te", "8g", 0.2169, 0.2472, 0.6352]], "relaxed_in": "r²SCAN+rVV10", "before_relaxation": {"source": "a calculated one, made by putting other elements into a structure from the Materials Project or the Crystallography Open Database and relaxing it with the learned potential PET-OMat", "space_group": "I-4", "cell": {"a": 6.235, "c": 11.534}, "sites": [["Ag", "2a", 0, 0, 0], ["Al", "2c", 0, 0.5, 0.25], ["Si", "2b", 0, 0, 0.5], ["Te", "8g", 0.2194, 0.243, 0.6346]]}}, "notes_on_the_results": {"notes": ["Through its 4 Te, Ag shares corners with 4 Al and 4 Si. Through its 4 Te, Al shares corners with 4 Ag and 4 Si. Through its 4 Te, Si shares corners with 4 Ag and 4 Al.", "The relaxed crystal is itself among the listed phases, one from our own calculations.", "No moments survive from a start with parallel spins.", "The band gap is indirect, from Γ to the zone-boundary point k = (0, 0, 1). The least direct gap lies at a point near k = (0.14, 0, 1). Here k is in the reciprocal axes of the conventional cell."]}, "run_times": {"relaxation_and_ground_state": ["r²SCAN+rVV10 single point, 3 runs (7 atoms): from 8 s (32 k-points) to 16 s (200 k-points) on 4 vCPUs (AMD EPYC), summing to 36 s.", "r²SCAN+rVV10 relaxation (7 atoms, 4×4×4 k-mesh, 6 steps): 15 s on 4 vCPUs (AMD EPYC).", "r²SCAN+rVV10 single point with band energies, 2 runs (7 atoms, 4×4×4 k-mesh): 16 s (bands at 37 k-points) and 18 s (bands at 62 k-points) on 4 vCPUs (AMD EPYC).", "r²SCAN+rVV10+SOC single point with band energies, 2 runs (7 atoms, 32 k-points): 9 s (bands at 10 k-points) and 16 s (with a search for the band edges over many further k-points) on 16 vCPUs (AMD EPYC).", "Together these used 12 vCPU-minutes."]}}